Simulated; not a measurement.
{"formula": "Na2TlCeBr6", "space_group": "R3", "property": "relaxed structure and formation energy", "method": {"name": "r²SCAN+U (U = 1 eV on Ce)", "program": "dft", "known_error": "On oxides and halides of Ce and uranium in our tests, it missed measured formation enthalpies by 0.04 eV per atom on average."}, "notes": ["A learned potential took the relaxation's first steps, and DFT finished it. No distortion of lower symmetry was looked for, except any that an order of spins or orbitals brings, so the crystal may be unstable against one.", "The values with spin–orbit coupling rest on a further run, with no atom moved and the spins started along c. All the others leave it out.", "The hull is built from a list of measured and predicted phases of these elements, in the same method. Most of those were relaxed by a learned potential and then loosely by DFT, which in a few left the potential's cell as it was.", "The energies of the metals with a U, and of O₂, F₂ and Cl₂, each have a shift that is fitted to measured formation enthalpies.", "A label such as Na1 counts that element's sites, in the structure's order.", "The formation energy is relative to bcc Na, hcp Tl, Ce's fitted energy and solid Br₂.", "Our list of phases has no other structure of this formula, so none was compared.", "The electrons with a U may settle in several states, and this is the lowest that a search found in this cell. The moment on Ce is the spin alone, without the orbital moment, which opposes the spin and is usually larger.", "The formation energy isn't corrected for spin–orbit coupling.", "In our tests on UO₂, CeO₂ and CeF₃, the gap in r²SCAN+U was about 1 to 3 eV too narrow (against the measured gaps in Chen and Kaltsoyannis, J. Phys. Chem. C 126, 11426, 2022; Lukens et al., Chemical Science, 2023; and Itoh et al., Journal of Luminescence, 2009).", "r²SCAN+U can choose the wrong magnetic order, or give one to a crystal that really has none."], "caution": "Some of these results are doubtful; see the notes after them.", "structure": {"cell": {"a": 7.614, "c": 20.669}, "sites": [["Na", "3a", 0, 0, 0], ["Na", "3a", 0, 0, 0.4874], ["Tl", "3a", 0, 0, 0.1991], ["Ce", "3a", 0, 0, 0.6818], ["Br", "9b", 0.0109, 0.3412, 0.7513], ["Br", "9b", 0.0177, 0.6123, 0.2558]], "relaxed_in": "r²SCAN+U (U = 1 eV on Ce)", "before_relaxation": {"source": "a calculated one from the Alexandria database", "space_group": "R3", "cell": {"a": 7.692, "c": 20.984}, "sites": [["Na", "3a", 0, 0, 0], ["Na", "3a", 0, 0, 0.4879], ["Tl", "3a", 0, 0, 0.1976], ["Ce", "3a", 0, 0, 0.6823], ["Br", "9b", 0.0107, 0.3368, 0.7515], ["Br", "9b", 0.0223, 0.6205, 0.2581]]}}, "values": {"formation_energy_eV_per_atom": -1.8, "energy_above_hull_meV_per_atom": 33, "band_gap_eV": 2.14, "gap_is_direct": true, "least_direct_gap_eV": 2.14, "density_g_per_cm3": 4.18, "volume_Å3_per_atom": 34.59, "magnetic_order": "ferromagnetic", "kind_of_order_is_decided_in_this_method": false, "net_moment_μB_per_formula_unit": 1.0, "band_gap_with_spin_orbit_eV": 2.05, "dimensions_of_bonding": 3, "is_polar": true, "nearest_neighbours_Å": {"Na–Br": 2.92, "Ce–Br": 2.93, "Tl–Br": 3.24}, "neighbours": {"Na1": "6 Br (3 at 2.92 and 3 at 3.02 Å) [NaBr₆ octahedron, angles 82 to 96°]", "Na2": "6 Br (3 at 2.96 and 3 at 3.06 Å) [NaBr₆ octahedron, angles 78 to 98°]", "Tl": "6 Br (3 at 3.24 and 3 at 3.42 Å) [TlBr₆ octahedron, angles 77 to 108°]", "Ce": "6 Br (3 at 2.93 and 3 at 2.94 Å) [CeBr₆ octahedron, angles 82 to 98°]", "Br1": "1 Ce at 2.93 Å, 2 Na at 2.96 and 3.02 Å and 1 Tl at 3.42 Å", "Br2": "2 Na at 2.92 and 3.06 Å, 1 Ce at 2.94 Å and 1 Tl at 3.24 Å"}, "lowest_mixture_of_other_formulas": [{"formula": "NaBr", "space_group": "Fm-3m", "share_of_atoms": 0.4, "formation_energy_eV_per_atom": -1.807, "structure_is_from": "the Materials Project"}, {"formula": "Tl2CeBr5", "space_group": "Pnma", "share_of_atoms": 0.4, "formation_energy_eV_per_atom": -1.652, "structure_is_from": "Alexandria"}, {"formula": "CeBr3", "space_group": "P6_3/m", "share_of_atoms": 0.2, "formation_energy_eV_per_atom": -2.246, "structure_is_from": "the Materials Project"}], "energy_above_that_mixture_meV_per_atom": 33}, "notes_on_the_results": {"notes": ["Through its 6 Br, Na1 shares a face with 1 Tl, edges with 3 Ce, and corners with 6 Na (Na–Br–Na 130 to 148°) and 3 Tl. Through its 6 Br, Na2 shares a face with 1 Ce, edges with 3 Tl, and corners with 6 Na (Na–Br–Na 130 to 148°) and 3 Ce. Through its 6 Br, Tl shares a face with 1 Na, edges with 3 Na, and corners with 3 Na and 6 Ce. Through its 6 Br, Ce shares a face with 1 Na, edges with 3 Na, and corners with 3 Na and 6 Tl.", "The magnetic order is undecided, since the lowest states are too close to rank with confidence. The spins lie 7.6 Å or more apart and hardly couple, so they would be paramagnetic at all but the lowest temperatures.", "Occupations of the f shells' natural orbitals, out of 1 for each spin, with U = 1 eV on Ce: Ce, majority 1.00, 0.03 × 3, 0.01 × 3 and minority 0.02 × 3, 0.01 × 3, 0.00.", "The band gap is direct, at the zone-boundary point k = (0, 0.5, 1). Both edges of the gap belong to the majority spin. The valence bands are as high at Γ, to within 0.01 eV. Here k is in the reciprocal axes of the conventional cell."]}, "run_times": {"relaxation_and_ground_state": ["The learned potential PET-MAD, first guess at the structure, which DFT may not use (10 atoms): 12 s on 4 vCPUs (Intel Xeon).", "r²SCAN+U single point, 8 runs: from 21 s (10 atoms, 16 k-points, spin-polarised, light settings) to 95 s (10 atoms, 3×3×3 k-mesh, spin-polarised) on 4 vCPUs (Intel Xeon), summing to 5.3 min.", "r²SCAN+U single point, 2 runs (20 atoms, 16 k-points, spin-polarised, light settings): 50 to 62 s each on 16 vCPUs (Intel Xeon).", "r²SCAN+U search for the lowest filling of the orbitals, 2 runs (10 atoms, 2×2×2 k-mesh, spin-polarised, light settings): 17 to 78 s each on 4 vCPUs (Intel Xeon).", "r²SCAN+U relaxation, 4 runs (spin-polarised): from 60 s (10 atoms, 5×5×5 k-mesh, 2 steps) to 2.1 min (10 atoms, 3×3×3 k-mesh, 8 steps) on 16 vCPUs (Intel Xeon), summing to 5.5 min.", "r²SCAN+U single point with band energies, 2 runs (10 atoms, 128 k-points, spin-polarised): 41 s (bands at 44 k-points) and 47 s (bands at 53 k-points) on 16 vCPUs (Intel Xeon).", "r²SCAN+U single point with band energies (10 atoms, 25 k-points, bands at 17 k-points, spin-polarised): 50 s on 4 vCPUs (Intel Xeon).", "r²SCAN+U+SOC single point with band energies (10 atoms, 25 k-points, bands at 17 k-points): 57 s on 16 vCPUs (Intel Xeon).", "Together these used 3.1 vCPU-hours."]}}